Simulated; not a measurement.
{"formula": "Zr2O(PO4)2", "space_group": "Cmce", "property": "Raman spectrum", "method": {"name": "harmonic modes at Γ, from force constants, Born charges and Raman tensors by perturbation theory in r²SCAN, with Placzek's formula for a powder's areas at 532 nm and 300 K, off resonance", "program": "The DFT code, with our own scripts for the modes, their symmetries and their areas", "known_error": "In our tests on 40 insulators, half of 110 measured Raman lines were met within 1.4%, and nine in ten within 7%; the line of largest area was the one that is measured strongest in 8 of 10 crystals (whose spectra we took from memory), and no efficiency was set against a measured one."}, "notes": ["Strongest means of largest area. Widths aren't calculated, and a narrow line may stand taller.", "Only a few kinds of bond are examined in naming a mode's motion, so it may also stretch others.", "The remaining notes are on the crystal's structure and ground state.", "The gap in r²SCAN is typically 20 to 30% too narrow, by our tests."], "caution": "Some of these results are doubtful; see the notes after them.", "values": {"lines_allowed_by_symmetry": 36, "strongest_line_cm-1": 1112, "strongest_line_percent_of_area": 23, "strongest_line_efficiency_1e-9_per_cm_per_sr": 100, "total_efficiency_1e-9_per_cm_per_sr": 430, "lines": [{"frequency_cm-1": 136, "symmetry": "B1g", "area_percent_of_strongest": 1, "kinetic_energy_and_motion": "O 66%, P 18%, Zr 17%"}, {"frequency_cm-1": 141, "symmetry": "B2g", "area_percent_of_strongest": "<1", "kinetic_energy_and_motion": "O 76%; turns PO₄ groups"}, {"frequency_cm-1": 141, "symmetry": "B3g", "area_percent_of_strongest": "<1", "kinetic_energy_and_motion": "O 96%; turns PO₄ groups"}, {"frequency_cm-1": 161, "symmetry": "Ag", "area_percent_of_strongest": 7, "kinetic_energy_and_motion": "Zr 75%"}, {"frequency_cm-1": 171, "symmetry": "B1g", "area_percent_of_strongest": 3, "kinetic_energy_and_motion": "O 76%, Zr 17%; turns PO₄ groups"}, {"frequency_cm-1": 177, "symmetry": "B2g", "area_percent_of_strongest": 14, "kinetic_energy_and_motion": "O 94%; turns PO₄ groups"}, {"frequency_cm-1": 178, "symmetry": "Ag", "area_percent_of_strongest": 5, "kinetic_energy_and_motion": "O 96%; turns PO₄ groups"}, {"frequency_cm-1": 193, "symmetry": "B3g", "area_percent_of_strongest": 11, "kinetic_energy_and_motion": "Zr 50%, O 33%, P 17%"}, {"frequency_cm-1": 206, "symmetry": "Ag", "area_percent_of_strongest": 13, "kinetic_energy_and_motion": "O 64%, P 21%; shifts PO₄ groups"}, {"frequency_cm-1": 218, "symmetry": "B2g", "area_percent_of_strongest": "<1", "kinetic_energy_and_motion": "Zr 70%, O 27%"}, {"frequency_cm-1": 241, "symmetry": "B3g", "area_percent_of_strongest": 9, "kinetic_energy_and_motion": "O 59%, Zr 25%, P 16%; shifts PO₄ groups"}, {"frequency_cm-1": 252, "symmetry": "B1g", "area_percent_of_strongest": "<1", "kinetic_energy_and_motion": "Zr 60%, O 38%"}, {"frequency_cm-1": 307, "symmetry": "Ag", "area_percent_of_strongest": 19, "kinetic_energy_and_motion": "O 59%, Zr 27%; shifts PO₄ groups"}, {"frequency_cm-1": 309, "symmetry": "B3g", "area_percent_of_strongest": 2, "kinetic_energy_and_motion": "Zr 81%"}, {"frequency_cm-1": 309, "symmetry": "B2g", "area_percent_of_strongest": 18, "kinetic_energy_and_motion": "O 73%; stretches Zr–O"}, {"frequency_cm-1": 331, "symmetry": "Ag", "area_percent_of_strongest": 65, "kinetic_energy_and_motion": "Zr 76%, O 21%"}, {"frequency_cm-1": 338, "symmetry": "B1g", "area_percent_of_strongest": 5, "kinetic_energy_and_motion": "O 92%; turns PO₄ groups"}, {"frequency_cm-1": 351, "symmetry": "B3g", "area_percent_of_strongest": 5, "kinetic_energy_and_motion": "O 47%, Zr 35%, P 18%; shifts PO₄ groups"}, {"frequency_cm-1": 353, "symmetry": "B1g", "area_percent_of_strongest": 1, "kinetic_energy_and_motion": "O 100%; bends PO₄ groups"}, {"frequency_cm-1": 379, "symmetry": "B2g", "area_percent_of_strongest": "<1", "kinetic_energy_and_motion": "O 96%; bends PO₄ groups"}, {"frequency_cm-1": 454, "symmetry": "Ag", "area_percent_of_strongest": 6, "kinetic_energy_and_motion": "O 93%; bends PO₄ groups"}, {"frequency_cm-1": 460, "symmetry": "B3g", "area_percent_of_strongest": 7, "kinetic_energy_and_motion": "O 94%; bends PO₄ groups"}, {"frequency_cm-1": 549, "symmetry": "B1g", "area_percent_of_strongest": "<1", "kinetic_energy_and_motion": "O 62%, P 34%; bends PO₄ groups"}, {"frequency_cm-1": 570, "symmetry": "B3g", "area_percent_of_strongest": "<1", "kinetic_energy_and_motion": "O 63%, P 33%; bends PO₄ groups"}, {"frequency_cm-1": 571, "symmetry": "Ag", "area_percent_of_strongest": 4, "kinetic_energy_and_motion": "O 65%, P 32%; bends PO₄ groups"}, {"frequency_cm-1": 577, "symmetry": "B2g", "area_percent_of_strongest": 1, "kinetic_energy_and_motion": "O 70%, P 27%; bends PO₄ groups"}, {"frequency_cm-1": 643, "symmetry": "B3g", "area_percent_of_strongest": 1, "kinetic_energy_and_motion": "O 68%, P 31%; bends PO₄ groups"}, {"frequency_cm-1": 660, "symmetry": "Ag", "area_percent_of_strongest": 4, "kinetic_energy_and_motion": "O 64%, P 33%; bends PO₄ groups"}, {"frequency_cm-1": 962, "symmetry": "B1g", "area_percent_of_strongest": "<1", "kinetic_energy_and_motion": "O 66%, P 34%; stretches P–O antisymmetrically"}, {"frequency_cm-1": 965, "symmetry": "B2g", "area_percent_of_strongest": "<1", "kinetic_energy_and_motion": "O 65%, P 35%; stretches P–O antisymmetrically"}, {"frequency_cm-1": 1032, "symmetry": "B3g", "area_percent_of_strongest": "<1", "kinetic_energy_and_motion": "O 92%; stretches P–O"}, {"frequency_cm-1": 1039, "symmetry": "Ag", "area_percent_of_strongest": 31, "kinetic_energy_and_motion": "O 85%; stretches P–O"}, {"frequency_cm-1": 1097, "symmetry": "Ag", "area_percent_of_strongest": 74, "kinetic_energy_and_motion": "O 77%, P 23%; stretches P–O"}, {"frequency_cm-1": 1099, "symmetry": "B3g", "area_percent_of_strongest": 18, "kinetic_energy_and_motion": "O 70%, P 30%; stretches P–O antisymmetrically"}, {"frequency_cm-1": 1112, "symmetry": "Ag", "area_percent_of_strongest": 100, "kinetic_energy_and_motion": "O 60%, P 40%; stretches P–O antisymmetrically"}, {"frequency_cm-1": 1287, "symmetry": "B3g", "area_percent_of_strongest": "<1", "kinetic_energy_and_motion": "O 63%, P 37%; stretches P–O antisymmetrically"}], "optical_modes_by_where_symmetry_allows_them": {"Raman": "11Ag + 7B1g + 7B2g + 11B3g", "infrared": "12B1u + 12B2u + 7B3u", "neither Raman nor infrared": "8Au"}, "mean_electronic_permittivity": 3.3}, "structure": {"cell": {"a": 6.666, "b": 8.704, "c": 11.925}, "sites": [["Zr", "8f", 0, 0.2057, 0.0627], ["P", "8f", 0, 0.1068, 0.3533], ["O", "4a", 0, 0, 0], ["O", "8f", 0, 0.0632, 0.6228], ["O", "8f", 0, 0.1383, 0.229], ["O", "16g", 0.1754, 0.1904, 0.415]], "relaxed_in": "r²SCAN", "starting_structure": "a measured one from the Crystallography Open Database"}, "ground_state": {"method": "r²SCAN", "program": "dft", "energy_above_hull_meV_per_atom": 0, "magnetic_order": "none"}, "notes_on_the_results": {"notes": ["The line at 1097 cm⁻¹ is 74% as strong as the strongest, so the calculation's error could make them change places.", "In the vibration at 1112 cm⁻¹, with the largest move of an atom taken as 0.1 Å, the first-order changes of length include −0.09 to +0.16 Å for P–O (1.51 to 1.56 Å long, and changing most at 1.51) and −0.10 to +0.05 Å for Zr–O (1.94 to 2.30 Å long, and changing most at 2.07).", "For the three strongest lines, the sites with at least 15% of the kinetic energy are: O3 (49%) and P (40%) in the Ag line at 1112 cm⁻¹; O2 (57%), P (23%) and O3 (20%) in the Ag line at 1097 cm⁻¹; Zr (76%) in the Ag line at 331 cm⁻¹. An element's sites are numbered in the structure's order.", "A separate calculation of its harmonic spectrum, by frozen waves, found no imaginary mode at its own wavevectors."]}, "run_times": {"this_property": ["r²SCAN DFPT Γ-point phonons, permittivity and Born charges with their ground state (26 atoms, 30 k-points, further k-points of its own for the field's response): 62 s on 16 vCPUs (AMD EPYC).", "r²SCAN DFPT Raman tensors and χ⁽²⁾ with their ground state (26 atoms, 18 k-points, 75-point k-mesh for the density and further k-points of its own for the field's response): 1.9 min on 16 vCPUs (AMD EPYC).", "Together these used 47 vCPU-minutes."]}}